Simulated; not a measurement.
{"formula": "Li3Y3TiTe8", "space_group": "R-3m", "property": "electric field gradients and quadrupole couplings", "method": {"name": "r²SCAN+rVV10", "program": "dft", "known_error": "In our tests on 74 crystals, 83 quadrupole couplings of various elements lay typically 10% from the measured ones, and within 25% four times in five, though small ones can be far off."}, "notes": ["The gradients are for atoms at rest. Vzz is the tensor's principal value of largest size. A coupling is the size of eQVzz/h, for the isotope's tabulated quadrupole moment Q (Stone, IAEA, INDC(NDS)-0833, 2021). A site's number counts its element's sites in the structure's order.", "Spin–orbit coupling is left out, which can move the gradients at and beside Te. In our tests it moved some heavy elements' by next to nothing, and Bi's in Bi₂Se₃ by over half.", "The remaining notes are on the crystal's structure and ground state.", "The ground state's two gaps alone don't show whether spin–orbit coupling has inverted the bands.", "With spin–orbit coupling a gap in r²SCAN+rVV10 is usually too narrow, unless the bands are inverted, so it needn't be nearer the real one than the gap without."], "caution": "Some of these results are doubtful; see the notes after them.", "structure": {"cell": {"a": 8.497, "c": 20.983}, "sites": [["Li", "9d", 0.5, 0, 0.5], ["Y", "9e", 0.5, 0, 0], ["Ti", "3a", 0, 0, 0], ["Te", "6c", 0, 0, 0.2469], ["Te", "18h", 0.1554, 0.8446, 0.081]], "relaxed_in": "r²SCAN+rVV10", "starting_structure": "a calculated one from the Alexandria database"}, "values": {"sites": {"Li": {"Vzz_1e21_V_per_m2": 0.01, "asymmetry": 0.93, "isotope": "7Li", "quadrupole_coupling_size_MHz": 0.0095, "highest_NQR_line_MHz": 0.0054}, "Y": {"Vzz_1e21_V_per_m2": -0.75, "asymmetry": 0.59}, "Ti": {"Vzz_1e21_V_per_m2": -1.0, "asymmetry": 0.0, "Vzz_axis": "along c", "isotope": "49Ti", "quadrupole_coupling_size_MHz": 6.0, "highest_NQR_line_MHz": 1.29}, "Te1": {"Vzz_1e21_V_per_m2": 1.32, "asymmetry": 0.0}, "Te2": {"Vzz_1e21_V_per_m2": 11.4, "asymmetry": 0.08}}}, "ground_state": {"method": "r²SCAN+rVV10", "program": "dft", "energy_above_hull_meV_per_atom": 44, "magnetic_order": "none"}, "notes_on_the_results": {"notes": ["Where the asymmetry is near 1, Vzz's sign and axis say little.", "The remaining notes are on the crystal's structure and ground state.", "In r²SCAN+rVV10, a gap as narrow as this crystal's is often half the real one, or less."]}, "run_times": {"this_property": ["r²SCAN+rVV10 single point with electric field gradients (15 atoms, 108 k-points): 32 s on 4 vCPUs (Intel Xeon)."]}}